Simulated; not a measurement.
{"film": "amorphous Zn₂SiO₄", "guest": "Cr", "method": "Plane-wave PAW DFT in our DFT code, at Γ, in fixed periodic cells with one added atom of the guest. Many starts were proposed by a learned potential, and r²SCAN found every structure here, with a cutoff of 330 eV, coarse grids and a held total spin. Energies are single points at those structures, with a free spin and the program's search for lower electronic states, in r²SCAN, r²SCAN+rVV10 and PBEsol at 570 eV, and in HSE06 and DD-PBE0 at 510 eV. (The cutoffs are smooth, and the program's warnings quote their upper ends, 10% higher.) Another method may prefer another site, spin or path than r²SCAN's. DD-PBE0 is PBE0 with 1/ε∞ of exact exchange, here 0.32. A full shell with a wide gap was tested for a magnetic state only in r²SCAN. There is no spin–orbit coupling, and no thermal or zero-point term. A cell's highest filled and lowest empty Kohn–Sham levels are given where they lie at the guest, shifted for its images, which can put them outside the gap.", "cells": "The film is modelled by 5 periodic cells, with no surface, which were chosen from 8 for a low energy and a wide gap. They were quenched from the melt, with springs to keep hot anions from pairing: 5 by the learned potential NEP89, under 1 GPa, at a median of about 8 K/ps. The learned potential PET-MAD-S 1.6 then annealed each briefly and kept whichever of 320 or more local disturbances lowered it, and r²SCAN+rVV10 relaxed it to zero stress. This record uses 2 of them.", "check_against_measurements": "We found no measured energy of solution or charge level to check these against. Ten ions' bonds in silica, two silicate glasses and As₂Se₃ were a mean of 3.7% from those in X-ray absorption, and mostly too long, which missed our mark of 3%. The measured ions have compensating charges nearby, which these lack, and six are in a glass of another composition.", "known_errors": "Cells scatter by a median 0.14 eV, and in 10 trials another seed's first search moved the stablest energy by a mean of 0.15 eV (each about 6% of a typical one), and at worst by 0.65 eV. In cells four times as large, 9 energies at charge +1 moved by a mean of 0.02 eV (about 1%), 16 at +2 by 0.10 eV (2%), and 10 at higher charges by 0.25 eV (5%), and at worst by 0.53 eV. About a tenth of charged sites have a potential that is centred away from the guest, and can be further off. VASP's r²SCAN, at the same structures, differed from 21 energies of solution by a mean of 0.04 eV (1.5%). A search twice as hard found a site over 0.1 eV lower for 16 of 81 charges, and ended that much higher for 3. Real films have rarer and deeper sites, and other defects, than a few small cells do, and their density may differ.", "film_alone": {"atoms_in_a_cell": {"O": 64, "Si": 16, "Zn": 32}, "density_g_per_cm3": 4.56, "r²SCAN_permittivity_at_Γ_as_a_median_of_three_cells": {"static": 9.92, "optical": 3.15}, "gap_at_Γ_eV": {"r²SCAN": 2.85, "r²SCAN+rVV10": 2.79, "PBEsol": 2.27, "HSE06": 4.15, "DD-PBE0": 5.62}}, "definitions": "An energy of solution is that of moving one atom from its own crystal (antiferromagnetic bcc Cr, relaxed in each semilocal method on a dense mesh), or from the vacuum, to the lowest site found in a cell. Any electrons go to or from the middle of that method's gap. A real contact sets another Fermi level, and each eV higher adds the charge × 1 eV, so a negative energy needn't mean that the metal dissolves. A charge is the whole cell's, and needn't be the guest's oxidation state. Its images are corrected by Kumagai and Oba's scheme. Charges from 0 to +4 were tried. A learned potential relaxed over 100 starts in a cell, in its voids and its bonds, and at each charge r²SCAN relaxed the lowest few and some others. In cell 1 r²SCAN also started from low sites found there for Ni, Mo and Fe. In cell 2 r²SCAN also started from low sites found there for Pt, Ir and Au. The guest replaces no atom, so a slow reaction with the film could end lower. A charge has values only if r²SCAN leaves no loose electron, hole or spin in the film in at least half of the cells, though the film's own bonds may take up or give a pair of electrons. A level under 0 or over the gap lies in a band. Two of the film's atoms count as bonded up to 0.33 Å over their covalent radii's sum, unless both are Si, Ge, B or P and they share two or more N, O or C neighbours. A bond is listed as broken or made only if their distance also changes by over 0.5 Å, and a metal's contacts with metals, Si or Ge aren't listed.", "references'_moments_μB": {"the_free_atom": 6.0, "an_atom_of_its_crystal": {"r²SCAN": 2.4, "r²SCAN+rVV10": 2.4, "PBEsol": 0.0}}, "methods_agree_on": {"the_sign_from_its_crystal": true, "the_sign_from_the_free_atom": true}, "doubts": ["Some of these results are doubtful; see the notes after them."], "notes_on_the_results": {"doubts": ["At charge 0 in cell 2, in r²SCAN, r²SCAN+rVV10, PBEsol, HSE06 and DD-PBE0, an electron lies in the film, away from the guest.", "At charge 0 in cell 2, the program questions the state or energy in HSE06 and DD-PBE0 (gap_may_close).", "At charge 0 in cell 2, the film ends 0.30 eV lower in r²SCAN once the guest is taken out again, and that gain isn't counted.", "At charge 0, the cells' sites rank quite differently in DD-PBE0 than in r²SCAN, so the mean there is probably too high, and its levels unsure.", "At charge +2 in cell 1, in r²SCAN, r²SCAN+rVV10, PBEsol, HSE06 and DD-PBE0, an electron lies in the film, away from the guest.", "At charge +2 in cell 1, the program questions the state or energy in HSE06 and DD-PBE0 (gap_may_close).", "At charge +2 in cell 2, the film ends 0.30 eV lower in r²SCAN once the guest is taken out again, and that gain isn't counted.", "At charge +2, the cells' sites rank quite differently in DD-PBE0 than in r²SCAN, so the mean there is probably too high, and its levels unsure.", "At charge +3 in cell 2, the film ends 0.30 eV lower in r²SCAN once the guest is taken out again, and that gain isn't counted.", "At charge +4 in cell 2, a site that was lower only by the film's own settling was passed over."]}, "run_times": ["the guest's starting places, by geometry alone, 2 runs: 7 to 13 s each on 4 vCPUs (AMD EPYC 9755).", "relaxations with a learned potential, and not DFT, 20 runs (113 atoms): 7 to 18 s each on one shared H100.", "relaxations at each charge, in r²SCAN at the searches' cutoff, in our DFT code, 2 runs (113 atoms): 226 to 287 s each on one H100.", "relaxations at each charge, in r²SCAN at the searches' cutoff, in our DFT code, 12 runs (113 atoms): 579 to 2,375 s each on 4 vCPUs (AMD EPYC 9755).", "single points in r²SCAN, then r²SCAN+rVV10, then PBEsol, with the search for lower states, in our DFT code, 12 runs (112 to 113 atoms): 65 to 488 s each on 8 vCPUs (AMD EPYC, AMD EPYC 9755).", "single points in HSE06, then DD-PBE0, with the search for lower states, in our DFT code, 2 runs (112 atoms): 13 to 15 s each on one H200.", "relaxations of the film with the guest taken out, in r²SCAN at the searches' cutoff, in our DFT code, 9 runs (112 atoms): 116 to 1,410 s each on 4 vCPUs (AMD EPYC 9755).", "single points in r²SCAN, with the search for lower states, in our DFT code, 8 runs (112 atoms): 52 to 347 s each on 8 vCPUs (AMD EPYC 9755).", "single points in HSE06, then DD-PBE0, with the search for lower states, in our DFT code, 10 runs (113 atoms): 26 to 45 s each on one H100.", "the free atom in r²SCAN, in our DFT code (1 atoms): 26 s on 8 vCPUs (AMD EPYC).", "the free atom in r²SCAN+rVV10, in our DFT code (1 atoms): 35 s on 8 vCPUs (AMD EPYC).", "the free atom in PBEsol, in our DFT code (1 atoms): 19 s on 8 vCPUs (AMD EPYC).", "the free atom in HSE06, in our DFT code (1 atoms): 29 s on 8 vCPUs (AMD EPYC).", "the free atom in DD-PBE0, in our DFT code (1 atoms): 67 s on 8 vCPUs (AMD EPYC 9755).", "the guest's own crystal, relaxed in r²SCAN, in our DFT code (2 atoms): 11 s on 8 vCPUs (AMD EPYC).", "the guest's own crystal, relaxed in r²SCAN+rVV10, in our DFT code (2 atoms): 11 s on 8 vCPUs (AMD EPYC).", "the guest's own crystal, relaxed in PBEsol, in our DFT code (2 atoms): 16 s on 8 vCPUs (AMD EPYC)."]}